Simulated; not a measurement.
{"formula": "Zr6Co16Si7", "space_group": "Fm-3m", "property": "relaxed structure and formation energy", "method": {"name": "r²SCAN", "program": "dft", "known_error": "On magnetic metals in our tests, it missed measured formation enthalpies by 0.08 eV per atom and volumes by 2% on average. Its competing phases and elements may have used one too. Put on one zero, their energies agreed within 0.13 meV per atom in nine of ten, but about one magnetic run in fifty ended in another state."}, "notes": ["A learned potential took the relaxation's first steps, and DFT finished it. No distortion of lower symmetry was looked for, except any that an order of spins or orbitals brings, so the crystal may be unstable against one.", "The hull is built from a list of measured and predicted phases of these elements, in the same method. Most of those were relaxed by a learned potential and then loosely by DFT, which in a few left the potential's cell as it was.", "In our tests the cohesive energies of 22 transition metals missed by 0.4 eV per atom on average, and a compound carries its elements' errors in proportion.", "The states at the Fermi level are averaged over about 0.1 eV.", "A label such as Co1 counts that element's sites, in the structure's order.", "The formation energy is relative to ω-Zr (lower in r²SCAN than its usual form), ferromagnetic fcc Co (lower in r²SCAN than its usual form) and diamond Si.", "Our list of phases has no other structure of this formula, so none was compared.", "r²SCAN puts the magnetic metals Cr, Fe and Co too low in energy beside many of their compounds, so one that has been made can seem unstable, most of all where that element is among its competing phases. In our tests, the formation energies of CoSb, Co₂P, Zr₂Co, HfCo₂, FeGe, FeSi and Cr₃Si lay about 0.1 to 0.2 eV per atom above measured ones, but those of Pt's alloys with Cr or Fe (CrPt₃, FePt, FePt₃ and Fe₃Pt) lay about as far below.", "r²SCAN can give a metal moments that are too large, or that the real one lacks, and can choose the wrong order."], "structure": {"cell": {"a": 11.376}, "sites": [["Zr", "24e", 0.291, 0, 0], ["Co", "32f", 0.12, 0.12, 0.12], ["Co", "32f", 0.3265, 0.3265, 0.3265], ["Si", "4a", 0, 0, 0], ["Si", "24d", 0, 0.25, 0.25]], "relaxed_in": "r²SCAN", "before_relaxation": {"source": "a calculated one from the Materials Project", "space_group": "Fm-3m", "cell": {"a": 11.373}, "sites": [["Zr", "24e", 0.291, 0, 0], ["Co", "32f", 0.1201, 0.1201, 0.1201], ["Co", "32f", 0.3266, 0.3266, 0.3266], ["Si", "4a", 0, 0, 0], ["Si", "24d", 0, 0.25, 0.25]]}}, "values": {"formation_energy_eV_per_atom": -0.599, "energy_above_hull_meV_per_atom": 0, "cohesive_energy_eV_per_atom": 5.51, "band_gap_eV": 0.0, "states_at_fermi_level_per_eV_per_atom": 0.43, "unenhanced_sommerfeld_coefficient_mJ_per_K2_per_mol_of_atoms": 1.03, "density_g_per_cm3": 7.61, "volume_Å3_per_atom": 12.69, "magnetic_order": "antiferromagnetic", "kind_of_order_is_decided_in_this_method": true, "net_moment_μB_per_formula_unit": 0.0, "dimensions_of_bonding": 3, "is_polar": false, "nearest_neighbours_Å": {"Co–Si": 2.33, "Zr–Co": 2.74}, "neighbours": {"Zr": "8 Co (4 at 2.74 and 4 at 2.82 Å), 4 Si at 2.88 Å and 4 Zr at 3.36 Å [1 more Si at 3.31 Å]", "Co1": "4 Si (1 at 2.37 and 3 at 2.50 Å), 6 Co (3 at 2.50 and 3 at 2.73 Å) and 3 Zr at 2.74 Å", "Co2": "3 Si at 2.33 Å, 6 Co (3 at 2.46 and 3 at 2.50 Å) and 3 Zr at 2.82 Å [icosahedron]", "Si1": "8 Co at 2.37 Å [cube]", "Si2": "8 Co (4 at 2.33 and 4 at 2.50 Å) and 4 Zr at 2.88 Å [icosahedron]"}, "lowest_mixture_of_other_formulas": [{"formula": "ZrCoSi", "space_group": "Pnma", "share_of_atoms": 0.517, "formation_energy_eV_per_atom": -0.814, "structure_is_from": "the Materials Project"}, {"formula": "Co", "share_of_atoms": 0.31}, {"formula": "ZrCo2Si2", "space_group": "I4/mmm", "share_of_atoms": 0.172, "formation_energy_eV_per_atom": -0.744, "structure_is_from": "the Materials Project"}], "energy_above_that_mixture_meV_per_atom": -50}, "notes_on_the_results": {"notes": ["The relaxed crystal is itself among the listed phases, one from the Materials Project, and the Materials Project or the COD lists a sample in its space group."]}, "run_times": {"relaxation_and_ground_state": ["The learned potential PET-OMat, first guess at the structure, which DFT may not use (29 atoms): 8 s on 4 vCPUs (Intel Xeon).", "r²SCAN single point (29 atoms, 3×3×3 k-mesh, spin-polarised): 3 s on one H100 GPU.", "r²SCAN single point, 8 runs (29 atoms): from 9 s (5×5×5 k-mesh, light settings) to 3.2 min (5×5×5 k-mesh, spin-polarised, light settings) on 4 vCPUs, summing to 11 min.", "r²SCAN single point, 7 runs (spin-polarised): from 10 s (29 atoms, 5×5×5 k-mesh, light settings) to 55 s (58 atoms, 64 k-points, light settings) on 16 vCPUs, summing to 3.9 min.", "r²SCAN relaxation (29 atoms, 5×5×5 k-mesh, spin-polarised, 5 steps): 51 s on 4 vCPUs (AMD EPYC).", "r²SCAN relaxation (29 atoms, 5×5×5 k-mesh, spin-polarised, 5 steps): 5 s on one H100 GPU.", "r²SCAN relaxation (29 atoms, 5×5×5 k-mesh, spin-polarised, 4 steps): 34 s on 16 vCPUs (Intel Xeon).", "r²SCAN single point, 15 runs (spin-polarised, light settings): from 35 s to 10 min (both of those: 29 atoms, 5×5×5 k-mesh) on 16 vCPUs, summing to 48 min.", "r²SCAN single point, 10 runs (spin-polarised, light settings): from 14 s (29 atoms, 5×5×5 k-mesh) to 2.9 min (58 atoms, 64 k-points) on one H100 GPU, summing to 12 min.", "r²SCAN single point, 12 runs (29 atoms, 5×5×5 k-mesh, spin-polarised, light settings): 2.5 to 31 min each on 4 vCPUs, summing to 2.1 h.", "r²SCAN single point, 7 runs (29 atoms, 5×5×5 k-mesh, spin-polarised, light settings): 2.9 to 12 min each on 32 vCPUs, summing to 48 min.", "r²SCAN single point, with its SCF unconverged (29 atoms, 5×5×5 k-mesh, spin-polarised, light settings): 13 min on 16 vCPUs (Intel Xeon).", "r²SCAN single point, with its SCF unconverged, 7 runs (29 atoms, 5×5×5 k-mesh, spin-polarised, light settings): 6.2 min to 2.2 h each on 4 vCPUs, summing to 7.2 h.", "r²SCAN single point with band energies (29 atoms, 6×6×6 k-mesh, bands at 29 k-points, spin-polarised): 5 s on one H100 GPU.", "Together these used 81 vCPU-hours and 12 min of an H100."]}}